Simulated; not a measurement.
{"formula": "NiS", "space_group": "P6_3/mmc", "property": "the elastic constants, and the bulk, shear and Young's moduli", "method": {"name": "small strains, starting from the crystal as relaxed in RPBE", "program": "our DFT code", "run_in": "RPBE", "as_run": ["Our DFT code strained the relaxed crystal, in RPBE."], "in_general": "The cell is strained slightly along each independent direction, its atoms are relaxed, and the elastic constants are read from the stresses, in the ground state's own method and magnetic order. The moduli are Hill's means for a dense polycrystal at 0 K. They say how a perfect crystal gives at first, and nothing of when it yields or breaks. Our DFT code, VASP or ABINIT gives the forces and stresses, and our own scripts fit the constants to them. Outside our DFT code they also relax the atoms, and they correct VASP's stress for its cutoff.", "caveats": ["The ground state's runs didn't search the filling of the open d or f shell, so a state of lower energy, perhaps with a gap, may have been missed."]}, "notes": ["Our DFT code strained the relaxed crystal, in RPBE."], "caution": "Some of these results are doubtful; see the notes after them.", "structure": {"cell": {"a": 3.494, "c": 5.307}, "sites": [["Ni", "2a", 0, 0, 0], ["S", "2c", "1/3", "2/3", 0.25]], "relaxed_in": "RPBE", "starting_structure": "a measured one from the Crystallography Open Database"}, "values": {"bulk_modulus_in_GPa": 94, "shear_modulus_in_GPa": 24, "Young's_modulus_in_GPa": 66}, "notes_on_the_results": {"notes": ["Elastic constants in GPa (atoms relaxed under strains of about 2%, x along a and y in the plane of a and b): C₁₁ = 147, C₁₂ = 84.5, C₁₃ = 57.3, C₃₃ = 153, C₄₄ = 12.0.", "A polycrystal, by Hill's mean: bulk modulus 93.8 GPa, shear modulus 23.8 GPa, Young's modulus 65.7 GPa, Poisson's ratio 0.38. The crystal is so anisotropic that the mean is only a rough guide, since Reuss's and Voigt's bounds put the shear modulus between 19.9 and 27.6 GPa."]}, "run_times": {"this_calculation": ["Our DFT code, RPBE relaxation in a fixed cell for the elastic constants, 5 runs (4 atoms, 6,174 k-points, spin-polarised): from 17 s (1 step) to 2.2 min (3 steps) on 16 vCPUs, summing to 5.5 min."]}}